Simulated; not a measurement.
{"formula": "FeNiSb4", "space_group": "P2/m", "property": "Mössbauer parameters", "of": {"nucleus": "121Sb"}, "method": {"name": "r²SCAN", "program": "dft", "known_error": "In our tests its isomer shifts missed 16 measured ones by 0.5 mm/s on average, and its quadrupole couplings missed 83 measured ones of various elements, three of them Sb's, by 10% in the median."}, "notes": ["The parameters are for atoms at rest. Velocities are for the γ ray of 37.13 keV. The coupling is eQVzz, for the ground level's tabulated quadrupole moment Q of −543 mb (Stone, IAEA, INDC(NDS)-0833, 2021). A site's number counts its element's sites in the structure's order.", "The hyperfine field rests on the calculated magnetic order, leaves out its orbital and dipolar parts, and isn't given as a value. At Sb in Pd₂MnSb it was 15% too large (Phys. Rev. C 13, OSTI 7362589).", "The isomer shift is against InSb, from the density at the nucleus by a straight line that is fitted to the measured shifts of 16 sites. In our tests that line put InSb itself at +0.47 mm/s, and not at zero. How well it ranks similar crystals hasn't been tested.", "Spin–orbit coupling is left out, which can move the gradients at and beside Sb. In our tests it moved some heavy elements' by next to nothing, and Bi's in Bi₂Se₃ by over half.", "The gradients are those of the magnetic state, whose order, uneven filling of the orbitals or slight distortion can give a site a gradient or an asymmetry that the structure's symmetry forbids.", "The remaining notes are on the crystal's structure and ground state.", "r²SCAN puts the magnetic metals Cr, Fe and Co too low in energy beside many of their compounds, so one that has been made can seem unstable, most of all where that element is among its competing phases.", "r²SCAN can give a metal moments that are too large, or that the real one lacks, and can choose the wrong order."], "structure": {"cell": {"a": 5.536, "b": 3.51, "c": 6.425, "beta": 90.32}, "sites": [["Fe", "1a", 0, 0, 0], ["Ni", "1h", 0.5, 0.5, 0.5], ["Sb", "2m", 0.2002, 0, 0.3573], ["Sb", "2n", 0.2979, 0.5, 0.859]], "relaxed_in": "r²SCAN", "starting_structure": "a calculated one from the Materials Project"}, "values": {"sites": {"Sb1": {"isomer_shift_mm_per_s": -0.7, "quadrupole_coupling_mm_per_s": 8.9, "Vzz_1e21_V_per_m2": -20.3, "asymmetry": 0.3, "Vzz_axis": "towards a neighbouring Fe", "contact_hyperfine_field_T": null}, "Sb2": {"isomer_shift_mm_per_s": -0.41, "quadrupole_coupling_mm_per_s": 6.14, "Vzz_1e21_V_per_m2": -14.0, "asymmetry": 0.52, "Vzz_axis": "at 23° to its shortest bond (to Ni)", "contact_hyperfine_field_T": null}}, "mean_isomer_shift_mm_per_s": -0.55}, "ground_state": {"method": "r²SCAN", "program": "dft", "energy_above_hull_meV_per_atom": 41, "magnetic_order": "antiferromagnetic"}, "notes_on_the_results": {"notes": ["At Sb1 the calculation gives a contact hyperfine field of size 0.5 T.", "At Sb2 the calculation gives a contact hyperfine field of size 1.2 T.", "By Löwdin's projections, Sb1's valence shell holds 1.74 s and 3.35 p electrons, of which the p orbital along the axis of Vzz holds 1.23 electrons, and the two across it 1.06 each on average; Sb2's valence shell holds 1.72 s and 3.38 p electrons, of which the p orbital along the axis of Vzz holds 1.23 electrons, and the two across it 1.08 each on average. These counts move charge from anions to cations, so they compare only between sites with like neighbours, and to about 0.03 electron. In our tests an imbalance of under 0.2 electron followed the gradient poorly. In a few test crystals an s electron was worth about −19 mm/s of shift, and a p electron +1."]}, "run_times": {"this_property": ["r²SCAN single point with electric field gradients, 2 runs (12 atoms, spin-polarised): 33 s (336 k-points) and 87 s (756 k-points) on 16 vCPUs (AMD EPYC).", "r²SCAN single point (12 atoms, 336 k-points, spin-polarised): 43 s on 16 vCPUs (AMD EPYC).", "Together these used 43 vCPU-minutes."]}}